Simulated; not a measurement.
{"formula": "Hf3Mo2Pt", "space_group": "P-3m1", "property": "Bader charges", "method": {"name": "r²SCAN, with Bader's analysis of the density", "program": "our DFT code", "known_error": "In our tests on over 100 crystals, our DFT code's and VASP's mean charges of an element differed by 0.01 e in the median, and by about 0.3 e at most, in perchlorates, where our DFT code's match a calculation with all the electrons."}, "notes": ["A Bader charge is not an oxidation state: in a salt it's usually smaller, and in an alloy it also counts how the atoms share the space.", "Our own script averages the atoms' charges, and gives any maximum of the density on a bond between two like atoms of a non-metal or metalloid to those atoms.", "Electrons between the atoms, as in an electride, count as an atom's unless the density has a maximum there.", "The values leave out spin–orbit coupling."], "values": {"mean_charges_e": {"Hf": 1.33, "Mo": -0.92, "Pt": -2.16}, "mean_basin_volumes_Å3": {"Hf": 13.9, "Mo": 20.5, "Pt": 24.7}}, "structure": {"cell": {"a": 4.672, "c": 5.68}, "sites": [["Hf", "1a", 0, 0, 0], ["Hf", "2d", "1/3", "2/3", 0.3293], ["Mo", "2d", "1/3", "2/3", 0.8363], ["Pt", "1b", 0, 0, 0.5]], "relaxed_in": "r²SCAN", "starting_structure": "a calculated one from the Alexandria database"}, "ground_state": {"method": "r²SCAN", "program": "our DFT code", "energy_above_hull_meV_per_atom": 64, "magnetic_order": "none"}, "run_times": {"this_property": ["Our DFT code, r²SCAN single point with Bader charges (6 atoms, 972 k-points): 28 s on 4 vCPUs (AMD EPYC)."]}}